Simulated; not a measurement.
{"material": "amorphous Ga₀.₅Si₀.₅O₁.₀₇N₀.₄₆ on InSb", "family": "amorphous insulators on silicon, germanium and other cubic channels", "design": {"channel": "InSb", "host": "Si", "guest": "Ga", "share": 0.5, "nitrogen": 0.3}, "what": "one cell of amorphous Ga₀.₅Si₀.₅O₁.₀₇N₀.₄₆", "formula": "Ga25N23O53Si25", "method": "Quenched from the melt with the learned potential PET-MAD, which also gave the vibrations, and relaxed with its cell in r²SCAN (our DFT code). The gap with vibrations is from one snapshot, so its difference from the gap at rest is noisy. A gap is at Γ. It passes over one filled level for every 20 anions, and up to as many empty ones that are spread over fewer than ten atoms. The optical permittivity is from r²SCAN in VASP.", "check_against_measurements": {"summary": "This method failed its check, against internal photoemission from one group on 12 channels and photoemission from seven groups on silicon. Between channels, a change in the insulator's conduction edge over the channel's valence edge was 0.68 eV off (root mean square), where 0.5 was allowed and predicting no change gives 0.70. A change of insulator was 0.69 eV off for electrons, against 0.64, and 0.87 for holes, against 0.92. Without silica, both were about twice as far off as predicting no change. Against internal photoemission, the conduction edges of insulators other than silica lay 0.5 eV too low on silicon, on average, and 0.5 eV too high on germanium. Barriers for holes were 0.7 eV too high on average, and Al₂O₃'s and HfO₂'s on silicon 0.9 to 2.3 eV too high. Nine of the alloy channels weren't compared, SiGe among them. The channel's gap, which the barrier for electrons subtracts, is unchecked, as are the density, the permittivity and the bonds.", "properties": {}}, "caveats": ["By our own rule, a cell is partly crystallised if its cations' strongest Bragg peak is over half a perfect crystal's. Glassy ones have 0.15 to 0.4 of it, and some lie between.", "The hybrid's gaps of these glasses can miss those of real films by about 2 eV either way. Silica's is 9.9 eV against a measured 8.9 (Afanas'ev and Stesmans, 2000)."], "quench_ps": 14.1, "partly_crystallised": false, "density_g_cm3": 3.481, "optical_permittivity_zz": 2.992, "gap_ev": {"r2scan": 2.983, "hse06": 3.988, "dielectric_dependent_pbe0": 5.5, "dielectric_dependent_pbe0_with_vibrations": 5.307}, "cations": {"Ga": {"anions_around": 3.96, "median_bond_angstrom": 1.894}, "Si": {"anions_around": 4.0, "median_bond_angstrom": 1.646}}, "largest_force_left_ev_angstrom": 0.031, "structure_from_learned_potential": {"lattice_angstrom": [[12.012, 0.0, 0.0], [0.0, 12.012, 0.0], [0.0, 0.0, 12.012]], "sites_fractional": [["O", 0.2734, 0.6863, 0.409], ["Si", 0.1973, 0.7008, 0.7654], ["O", 0.0048, 0.4518, 0.0119], ["Ga", 0.9917, 0.2677, 0.4961], ["O", 0.2441, 0.1931, 0.8163], ["O", 0.939, 0.0043, 0.5386], ["O", 0.8851, 0.1994, 0.0346], ["O", 0.8015, 0.9138, 0.1436], ["Ga", 0.2511, 0.7105, 0.0181], ["Ga", 0.9922, 0.6878, 0.1731], ["O", 0.1008, 0.5763, 0.4967], ["O", 0.5977, 0.5963, 0.8207], ["N", 0.6124, 0.3704, 0.8414], ["N", 0.7658, 0.8432, 0.8801], ["Si", 0.3877, 0.1817, 0.4806], ["O", 0.5537, 0.9452, 0.7715], ["Si", 0.5708, 0.4893, 0.2729], ["N", 0.2572, 0.9316, 0.3104], ["Ga", 0.0795, 0.8998, 0.0774], ["Ga", 0.0351, 0.4925, 0.3881], ["Ga", 0.13, 0.8554, 0.3407], ["Si", 0.1983, 0.9628, 0.7905], ["Si", 0.6, 0.6317, 0.58], ["Si", 0.9516, 0.6772, 0.7258], ["Ga", 0.6792, 0.9733, 0.8448], ["Ga", 0.795, 0.3412, 0.3574], ["O", 0.0639, 0.2291, 0.6241], ["Ga", 0.7896, 0.7393, 0.5541], ["Si", 0.4421, 0.8913, 0.8194], ["Ga", 0.5884, 0.3729, 0.5188], ["O", 0.8333, 0.3092, 0.2165], ["N", 0.0104, 0.2045, 0.8487], ["O", 0.4326, 0.4516, 0.7557], ["N", 0.0967, 0.8047, 0.4845], ["Ga", 0.9544, 0.6004, 0.9637], ["O", 0.7392, 0.497, 0.0032], ["O", 0.6881, 0.2932, 0.0462], ["O", 0.1171, 0.1329, 0.4367], ["O", 0.5536, 0.7946, 0.1488], ["Ga", 0.4305, 0.6918, 0.3937], ["Si", 0.7148, 0.3777, 0.9442], ["O", 0.4117, 0.057, 0.4269], ["N", 0.4619, 0.8393, 0.3537], ["O", 0.7293, 0.119, 0.1698], ["Ga", 0.8461, 0.1647, 0.8718], ["Ga", 0.4008, 0.4951, 0.0849], ["Si", 0.3673, 0.9296, 0.4088], ["Si", 0.7229, 0.5991, 0.0916], ["O", 0.7331, 0.0669, 0.5334], ["Si", 0.1657, 0.2411, 0.3658], ["N", 0.6039, 0.4952, 0.6187], ["O", 0.0326, 0.8258, 0.2239], ["N", 0.0901, 0.6535, 0.0445], ["O", 0.141, 0.0228, 0.8997], ["N", 0.8738, 0.6308, 0.8327], ["O", 0.6899, 0.6492, 0.4718], ["O", 0.8479, 0.1774, 0.6895], ["O", 0.2969, 0.2433, 0.3977], ["O", 0.2598, 0.654, 0.8697], ["Si", 0.1388, 0.1322, 0.1339], ["O", 0.9537, 0.8202, 0.7344], ["Si", 0.5638, 0.4836, 0.7558], ["Ga", 0.1768, 0.1309, 0.5799], ["Si", 0.1355, 0.1607, 0.8946], ["O", 0.8773, 0.484, 0.3892], ["N", 0.0842, 0.3485, 0.4044], ["O", 0.4025, 0.7904, 0.7385], ["O", 0.2512, 0.698, 0.6294], ["Ga", 0.9726, 0.3125, 0.9618], ["O", 0.4609, 0.2016, 0.7903], ["O", 0.6601, 0.2568, 0.6241], ["O", 0.1734, 0.8318, 0.7895], ["N", 0.3392, 0.9939, 0.7948], ["O", 0.0798, 0.639, 0.7407], ["O", 0.6373, 0.6796, 0.0138], ["Si", 0.5072, 0.7341, 0.0368], ["O", 0.9067, 0.0132, 0.8143], ["N", 0.3964, 0.6487, 0.06], ["N", 0.2305, 0.8569, 0.079], ["Si", 0.7712, 0.1896, 0.5793], ["Ga", 0.6212, 0.222, 0.7737], ["O", 0.9056, 0.6595, 0.6023], ["O", 0.4898, 0.2645, 0.4878], ["Ga", 0.7474, 0.556, 0.3636], ["O", 0.9649, 0.8583, 0.9698], ["O", 0.4733, 0.8294, 0.9396], ["N", 0.8532, 0.6694, 0.0859], ["N", 0.1394, 0.2257, 0.0221], ["Si", 0.7501, 0.0012, 0.2301], ["Ga", 0.2573, 0.3185, 0.0513], ["Ga", 0.8129, 0.8158, 0.0359], ["O", 0.2601, 0.0741, 0.1283], ["Si", 0.5213, 0.8892, 0.2375], ["Ga", 0.4417, 0.345, 0.8623], ["Ga", 0.046, 0.9075, 0.5848], ["Ga", 0.99, 0.1215, 0.7102], ["N", 0.841, 0.2581, 0.4788], ["N", 0.3264, 0.1548, 0.6091], ["N", 0.6522, 0.4167, 0.3765], ["Si", 0.35, 0.1331, 0.7474], ["Ga", 0.7213, 0.684, 0.8211], ["O", 0.2412, 0.4431, 0.1424], ["N", 0.6976, 0.1209, 0.8618], ["Si", 0.2958, 0.9489, 0.1688], ["N", 0.6815, 0.5714, 0.2218], ["N", 0.4758, 0.6898, 0.5497], ["O", 0.6806, 0.7153, 0.6644], ["O", 0.0441, 0.0393, 0.1271], ["O", 0.4842, 0.5632, 0.3435], ["Ga", 0.1114, 0.5117, 0.1157], ["Si", 0.175, 0.6848, 0.4991], ["O", 0.5064, 0.4304, 0.1739], ["O", 0.142, 0.2192, 0.2351], ["O", 0.831, 0.0194, 0.3378], ["Si", 0.7829, 0.2308, 0.1212], ["O", 0.8303, 0.3382, 0.8829], ["O", 0.43, 0.9621, 0.1682], ["Si", 0.3799, 0.7687, 0.609], ["Si", 0.8228, 0.9875, 0.469], ["Si", 0.9061, 0.8852, 0.8473], ["O", 0.7898, 0.8589, 0.4725], ["N", 0.3829, 0.3677, 0.9947], ["O", 0.6295, 0.9602, 0.2714], ["O", 0.3396, 0.8767, 0.5355], ["O", 0.0434, 0.562, 0.2487], ["N", 0.1196, 0.0136, 0.6772]]}, "structure_after_r2scan": {"lattice_angstrom": [[12.004, 0.051, -0.359], [0.051, 12.065, 0.023], [-0.359, 0.023, 11.921]], "sites_fractional": [["O", 0.2659, 0.6952, 0.4042], ["Si", 0.2007, 0.7, 0.765], ["O", 0.008, 0.4485, 0.0143], ["Ga", 0.9831, 0.2702, 0.5], ["O", 0.2432, 0.1903, 0.8171], ["O", 0.9315, 0.0024, 0.5482], ["O", 0.8921, 0.2018, 0.0374], ["O", 0.7992, 0.9078, 0.1453], ["Ga", 0.2505, 0.7122, 0.0221], ["Ga", 0.9996, 0.6847, 0.1734], ["O", 0.1061, 0.5737, 0.4966], ["O", 0.6024, 0.5975, 0.8155], ["N", 0.6113, 0.3714, 0.8387], ["N", 0.7681, 0.8411, 0.8776], ["Si", 0.3824, 0.1829, 0.4846], ["O", 0.5525, 0.9453, 0.7735], ["Si", 0.5683, 0.4945, 0.2677], ["N", 0.2631, 0.934, 0.315], ["Ga", 0.0809, 0.8994, 0.0809], ["Ga", 0.034, 0.4883, 0.3891], ["Ga", 0.1426, 0.8508, 0.3432], ["Si", 0.2008, 0.9616, 0.7928], ["Si", 0.5999, 0.6313, 0.5775], ["Si", 0.952, 0.6772, 0.7234], ["Ga", 0.6828, 0.9743, 0.8439], ["Ga", 0.7878, 0.343, 0.3559], ["O", 0.0592, 0.2222, 0.6264], ["Ga", 0.7834, 0.7452, 0.551], ["Si", 0.4445, 0.8921, 0.8231], ["Ga", 0.5851, 0.3747, 0.5154], ["O", 0.835, 0.3035, 0.2222], ["N", 0.0089, 0.1998, 0.8476], ["O", 0.4339, 0.4566, 0.7435], ["N", 0.0957, 0.8045, 0.4832], ["Ga", 0.956, 0.5963, 0.9647], ["O", 0.74, 0.4982, 0.0017], ["O", 0.6934, 0.2935, 0.0422], ["O", 0.1087, 0.1261, 0.4354], ["O", 0.5568, 0.7937, 0.1592], ["Ga", 0.4271, 0.6957, 0.3908], ["Si", 0.7191, 0.3787, 0.9423], ["O", 0.4187, 0.0595, 0.4374], ["N", 0.47, 0.8434, 0.3619], ["O", 0.7347, 0.1149, 0.1584], ["Ga", 0.8489, 0.1647, 0.8663], ["Ga", 0.3978, 0.4995, 0.0782], ["Si", 0.3755, 0.9333, 0.4153], ["Si", 0.725, 0.5983, 0.092], ["O", 0.7265, 0.0707, 0.5255], ["Si", 0.1529, 0.2351, 0.367], ["N", 0.6079, 0.4956, 0.6157], ["O", 0.04, 0.8227, 0.223], ["N", 0.0952, 0.6494, 0.0484], ["O", 0.1462, 0.0212, 0.9007], ["N", 0.8773, 0.6286, 0.8282], ["O", 0.6831, 0.6512, 0.4687], ["O", 0.8439, 0.1743, 0.6904], ["O", 0.2864, 0.2347, 0.3953], ["O", 0.2614, 0.6512, 0.874], ["Si", 0.1368, 0.1339, 0.1343], ["O", 0.9523, 0.8181, 0.737], ["Si", 0.5656, 0.4855, 0.7502], ["Ga", 0.1718, 0.1278, 0.5804], ["Si", 0.1374, 0.1582, 0.8936], ["O", 0.8769, 0.483, 0.3908], ["N", 0.0769, 0.3432, 0.4099], ["O", 0.4071, 0.7884, 0.7429], ["O", 0.2541, 0.6979, 0.6298], ["Ga", 0.9779, 0.3091, 0.9621], ["O", 0.4597, 0.2039, 0.7942], ["O", 0.6546, 0.2562, 0.6232], ["O", 0.1792, 0.8306, 0.7901], ["N", 0.3409, 0.9942, 0.7984], ["O", 0.0821, 0.6417, 0.7341], ["O", 0.635, 0.6812, 0.0172], ["Si", 0.5087, 0.7361, 0.0435], ["O", 0.9063, 0.0092, 0.8144], ["N", 0.3982, 0.6531, 0.0653], ["N", 0.2313, 0.8584, 0.0825], ["Si", 0.7641, 0.191, 0.578], ["Ga", 0.6178, 0.2229, 0.7735], ["O", 0.9022, 0.6631, 0.5967], ["O", 0.4772, 0.2736, 0.4903], ["Ga", 0.746, 0.5568, 0.368], ["O", 0.9664, 0.8536, 0.9735], ["O", 0.4755, 0.8341, 0.9467], ["N", 0.8563, 0.666, 0.086], ["N", 0.1444, 0.2258, 0.0211], ["Si", 0.7522, 0.0004, 0.2264], ["Ga", 0.2627, 0.3192, 0.0472], ["Ga", 0.8152, 0.8124, 0.0364], ["O", 0.2596, 0.0778, 0.1392], ["Si", 0.5255, 0.8903, 0.244], ["Ga", 0.4416, 0.3525, 0.8548], ["Ga", 0.046, 0.9056, 0.5818], ["Ga", 0.9859, 0.1122, 0.7067], ["N", 0.832, 0.2626, 0.4828], ["N", 0.3222, 0.155, 0.611], ["N", 0.6478, 0.42, 0.3757], ["Si", 0.3487, 0.1331, 0.7509], ["Ga", 0.7254, 0.6845, 0.8163], ["O", 0.2505, 0.4393, 0.144], ["N", 0.7005, 0.1209, 0.8601], ["Si", 0.2969, 0.9508, 0.1741], ["N", 0.6827, 0.5694, 0.2204], ["N", 0.4717, 0.6857, 0.5499], ["O", 0.6807, 0.7184, 0.6611], ["O", 0.0448, 0.0395, 0.1207], ["O", 0.4817, 0.5721, 0.3314], ["Ga", 0.1181, 0.5077, 0.1201], ["Si", 0.174, 0.6848, 0.4986], ["O", 0.5054, 0.4298, 0.1676], ["O", 0.1242, 0.2203, 0.2341], ["O", 0.8348, 0.022, 0.3379], ["Si", 0.7898, 0.2282, 0.1194], ["O", 0.8315, 0.3391, 0.8815], ["O", 0.4307, 0.9622, 0.1722], ["Si", 0.3822, 0.7667, 0.6118], ["Si", 0.8165, 0.9904, 0.4678], ["Si", 0.9061, 0.8818, 0.8479], ["O", 0.7794, 0.8636, 0.4678], ["N", 0.3686, 0.3833, 0.9753], ["O", 0.6333, 0.9659, 0.2714], ["O", 0.3448, 0.8773, 0.5388], ["O", 0.0488, 0.5564, 0.2501], ["N", 0.119, 0.0107, 0.6774]]}, "run_times": ["r²SCAN and HSE06 on the channel's crystal in our DFT code (8 atoms): 59 s on 16 vCPUs (AMD EPYC).", "melt, quench and vibrations of the glass with PET-MAD, 6 runs (126 atoms): 2,041 to 3,072 s each on 4 vCPUs (AMD EPYC).", "r²SCAN relaxation of the glass in our DFT code, 6 runs (126 atoms): 145 to 223 s each on 16 vCPUs (AMD EPYC).", "levels of the glass in our DFT code, once with HSE06 and twice with dielectric-dependent PBE0, 6 runs (126 atoms): 369 to 1,123 s each on 16 vCPUs (AMD EPYC, Intel Xeon).", "melt and quench of the insulator on the channel with PET-MAD, 10 runs (315 atoms): 824 to 2,307 s each on 16 vCPUs (AMD EPYC, Intel Xeon).", "r²SCAN relaxation of the stack in our DFT code, 10 runs (315 atoms): 440 to 1,023 s each on 16 vCPUs (AMD EPYC, Intel Xeon)."]}